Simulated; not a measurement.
{"formula": "Pb2VO(PO4)2", "space_group": "P2_1/c", "property": "altermagnetism and spin splitting", "method": {"name": "r²SCAN+U (U = 1 eV on V)", "program": "dft", "known_error": "Its classing of a given order agreed with a second analysis for all 137 antiferromagnets in our tests, so it is as sure as the calculated order and structure."}, "notes": ["These values belong to the calculated collinear order, which may well not be the real one, and another order would have others.", "The values leave out spin–orbit coupling.", "The remaining notes are on the crystal's structure and ground state.", "r²SCAN+U can choose the wrong magnetic order, or give one to a crystal that really has none.", "A U can give moments to a compound with one d electron that really has none, as it does the metal SrVO₃, and VO₂, whose ions really pair."], "caution": "Some of these results are doubtful; see the notes after them.", "values": {"is_altermagnet": false, "largest_spin_moment_within_a_sphere_μB": 0.72, "best_other_order_less_best_altermagnet_meV_per_magnetic_atom": -0.1}, "measured": ["Measured: ordered moment 0.68 μB (for V, at 1.5 K, by neutron diffraction, on a single crystal).", "Measured: ordered moment 0.68 μB (monoclinic layered vanadophosphate, for V, 1.5 K, single crystal neutron diffraction)."], "structure": {"cell": {"a": 9.872, "b": 9.061, "c": 8.774, "beta": 100.51}, "sites": [["Pb", "4e", 0.1396, 0.1926, 0.0205], ["Pb", "4e", 0.2158, 0.643, 0.8941], ["V", "4e", 0.437, 0.0009, 0.7425], ["P", "4e", 0.0756, 0.5468, 0.232], ["P", "4e", 0.4671, 0.2498, 0.4958], ["O", "4e", 0.0565, 0.0991, 0.3777], ["O", "4e", 0.0601, 0.1213, 0.7509], ["O", "4e", 0.0903, 0.6177, 0.3958], ["O", "4e", 0.2048, 0.5847, 0.164], ["O", "4e", 0.3703, 0.1518, 0.5731], ["O", "4e", 0.3712, 0.1493, 0.8839], ["O", "4e", 0.4008, 0.5347, 0.7239], ["O", "4e", 0.4289, 0.6617, 0.3885], ["O", "4e", 0.4384, 0.6505, 0.0807]], "relaxed_in": "r²SCAN+U (U = 1 eV on V)", "starting_structure": "a measured one from the Crystallography Open Database"}, "ground_state": {"method": "r²SCAN+U", "program": "dft", "energy_above_hull_meV_per_atom": 0, "magnetic_order": "antiferromagnetic", "kind_of_order_is_decided_in_this_method": false}, "notes_on_the_results": {"notes": ["In the calculated order, spins are opposed in all of the V–V pairs at 4.46 Å and in all at 4.65 Å. The real crystal's pattern can be another.", "It isn't an altermagnet, since an inversion takes one spin's atoms to the other's, which makes the two spins' bands the same at every k-point. Of the orders that were searched, the best altermagnet lies within 0.5 meV per V of it, which is too close to rank. That compares the best order of each sort on the structure and k-points of the search's rougher runs, and so leaves out what each gains by relaxing.", "The remaining notes are on the crystal's structure and ground state.", "The magnetic order is undecided, since the lowest states are too close to rank with confidence.", "The gap depends on the order: in r²SCAN+U and on the same k-points, another state, with a net moment of 1.0 μB per formula unit, has a gap that is 0.23 eV narrower."]}}